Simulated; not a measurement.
{"formula": "Na2USiO6", "space_group": "P4_2/m", "property": "band gap", "method": {"name": "HSE06, without phonons or spin–orbit coupling, but for the values that name the coupling", "program": "dft", "known_error": ""}, "notes": ["HSE06's band edges were sought on its k-mesh, at points where the ground state's bands lie at or near their edges, and where its own levels pointed to a narrower gap. So a place that symmetry doesn't fix is usually taken from those bands, and is only rough.", "The change that spin–orbit coupling makes to the gap is from HSE06 made self-consistent with it.", "Coordinates of k are in the reciprocal axes of the conventional cell."], "structure": {"cell": {"a": 5.335, "c": 9.427}, "sites": [["Na", "2c", 0, 0.5, 0], ["Na", "2e", 0, 0, 0.25], ["U", "2d", 0, 0.5, 0.5], ["Si", "2f", 0.5, 0.5, 0.25], ["O", "4j", 0.1927, 0.1516, 0], ["O", "8k", 0.2828, 0.3546, 0.3424]], "relaxed_in": "r²SCAN", "starting_structure": "a guess, made by putting other elements into another crystal's structure, and relaxing or resizing it with learned potentials"}, "values": {"band_gap_eV": 4.18, "gap_type": "indirect", "valence_top_at": "near k = (0.15, 0.06, 0.5)", "conduction_bottom_at": "M", "least_direct_gap_eV": 4.23, "least_direct_gap_at": "near k = (0.21, 0.08, 0.5)", "band_gap_with_spin_orbit_eV": 3.99, "gap_type_with_spin_orbit": "indirect, but nearly direct", "least_direct_gap_with_spin_orbit_eV": 4.02}, "ground_state": {"method": "r²SCAN", "program": "dft", "energy_above_hull_meV_per_atom": 0, "band_gap_eV": 2.47, "band_gap_with_spin_orbit_eV": 2.28, "magnetic_order": "none"}, "notes_on_the_results": {"notes": ["A uranyl group also absorbs light from about 2.5 eV (Skrodzki et al., 2018, Sci. Rep. 8, 11629), by an excitation within the group, which a band gap leaves out."]}, "run_times": {"this_property": ["HSE06 single point with band energies, 2 runs (20 atoms): 49 s (18 k-points, bands at 3 k-points) and 2.6 min (54 k-points, bands at 6 k-points) on 16 vCPUs (Intel Xeon).", "HSE06+SOC single point with band energies (20 atoms, 18 k-points, bands at 3 k-points): 4.5 min on 16 vCPUs (Intel Xeon).", "Together these used 2.1 vCPU-hours."]}}